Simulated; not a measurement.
{"material": "amorphous SiO₂/largely crystalline HfO₂ with an oxide layer of 75% Ta and 25% Pm", "family": "dipole layers between amorphous silica and largely crystalline hafnia", "design": {"dopant": "Pm", "codopant": "Ta", "share": 75}, "added_cations_1e14_per_cm2": {"Pm": 1.81, "Ta": 5.44}, "method": "Learned potentials made this structure. NEP89 quenched the two films, and PET-MAD relaxed them, and then, with every mass set to 25 u, melted the middle of the stack at 5000 K, held it at 3200 K for 4.5 ps, cooled it to 1400 K in 9 ps and then to 100 K, and relaxed it. r²SCAN in our DFT code at 500 eV (PAW, Γ point, dipole correction) then relaxed it for up to 12 steps, towards 0.12 eV/Å. Atoms tagged 0 stayed where the potentials put them, and those tagged 2 moved as one body. The undoped stacks' and crystalline oxides' values were calculated beforehand in our DFT code, with the same PAW files. A threshold shift is the vacuum step of a blank, which is the same stack with a layer of HfO₂, less this stack's. The learned potential is poor for open 4f shells, so it melted La in place of Pm, and only the DFT relaxation tells the two apart. There Pm is trivalent, with its 4f electrons held in the core, so their levels are left out of the gap.", "check_against_measurements": "This method missed its check: for six elements, differences between mean shifts were 0.32 V off, where 0.25 was allowed and predicting no change gives 0.44. That supports a large change's direction, and not its size. The other quantities are unchecked. No measured shift was compared for Pm.", "limits": "There is no silicon channel, gate metal or fixed charge, and the layer was put at the interface by hand. The potentials have no explicit long-range electrostatics. PET-MAD's energies favour large dipoles more than r²SCAN's do, so it probably exaggerates differences between layers. The slab's free faces can set its gap. The melt's height is fixed by an assumed volume for each oxide, which the added thickness mostly repeats.", "note": "This is one small glass. Its step scatters from glass to glass by 0.6 to 1.2 V, depending on the layer, so only the mean of many is a prediction. A state's shares are as our DFT code divides it among the atoms, and another division would give other shares.", "caution": "Some of these results are doubtful; see the notes after them.", "zero_of_the_shifts": "The blank only adds HfO₂ to HfO₂, which should shift nothing, yet its vacuum step lies 0.26 ± 0.05 V from that of the stack with no layer, for an unknown cause. So the zero of these shifts is unsure by about that much, and those from the blank were mostly more negative than the measured ones. This layer's mean shift is negative from the blank and positive from the stack with no layer, so the calculation doesn't show which way it moves a threshold.", "threshold_shift_of_all_cells_V": {"mean": -0.23, "standard_error": 0.068, "cells": 128, "mean_from_the_stack_with_no_layer": 0.035}, "r2SCAN": {"vacuum_step_hafnia_less_silica_eV": -0.566, "slab_gap_eV": 3.997, "highest_filled_state_shares": {"Si": 0.0, "O": 0.95, "Hf": 0.05, "Ta": 0.0, "Pm": 0.0}, "lowest_empty_state_shares": {"Si": 0.01, "O": 0.36, "Hf": 0.02, "Ta": 0.6, "Pm": 0.01}, "threshold_shift_V": -0.682, "largest_force_left_eV_per_angstrom": 0.134, "dopants": {"Pm": {"effective_coordination_number": 4.5, "oxygen_bond_angstrom": 2.315, "share_of_its_oxygens_on_Si": 0.38, "share_of_its_oxygens_on_Hf": 0.0}, "Ta": {"effective_coordination_number": 4.46, "oxygen_bond_angstrom": 1.896, "share_of_its_oxygens_on_Si": 0.25, "share_of_its_oxygens_on_Hf": 0.42}}, "Si_O_Si_bridges": 44, "oxygens_on_one_Si": 8, "O_O_bonds": 0}, "structure_from_the_learned_potentials": {"cell_angstrom": [10.5, 10.5, 30.0], "elements": "Si O O O O O O Si O Si O O Si O Si Si O O O O O O O Si O Si Si Si O Si O O Si O Si O O O Si Si O O O O O O Si Si O O O O O O Si Si O O O O O Si Si O O O O Si O Si O Si Hf O O Hf O O Hf Hf Hf O O Hf O O Hf O O O O O O Hf Hf O O Hf O O O O O O O O Hf O O Hf O O Hf Hf O O Hf O O O O O O Hf O Hf O O O Hf O O O Hf Hf Hf Hf O O O O O Hf Hf O O O O Ta O O O O O O O O Ta Ta Pm Pm Ta O O O Ta Ta O O O", "tags": "11101010101011101001100101010110001111101001011000011100110100110100000121111222111222112121221211121112111222122122121122212111121221212121222211111111111111111111111111", "positions_angstrom": [[5.785, 6.709, 14.196], [2.695, 2.003, 11.901], [8.24, 8.01, 12.151], [4.388, 4.452, 6.285], [0.244, 8.154, 11.896], [7.135, 4.186, 6.218], [7.619, 1.916, 15.25], [8.097, 5.47, 6.593], [4.734, 7.819, 10.95], [2.338, 1.19, 6.029], [6.598, 1.331, 10.013], [5.652, 2.505, 7.662], [5.857, 7.871, 9.788], [7.144, 6.905, 9.922], [9.412, 7.625, 11.085], [0.326, 8.301, 8.654], [9.824, 1.16, 14.179], [5.387, 7.601, 8.262], [7.51, 8.94, 7.196], [4.805, 0.606, 11.656], [2.582, 6.475, 11.965], [2.685, 3.723, 7.997], [7.8, 0.941, 7.786], [1.162, 1.808, 11.316], [9.202, 10.196, 5.64], [5.695, 4.402, 10.092], [0.176, 9.542, 5.972], [4.113, 6.458, 11.626], [9.549, 5.746, 5.892], [4.051, 1.921, 11.014], [9.496, 8.338, 9.619], [5.148, 8.707, 6.0], [6.307, 1.23, 8.434], [0.181, 9.492, 7.586], [1.414, 9.216, 11.272], [6.092, 8.27, 13.737], [1.541, 8.67, 9.715], [4.542, 5.446, 10.444], [8.104, 5.605, 9.731], [5.132, 10.328, 6.257], [7.168, 5.918, 14.582], [1.743, 5.409, 6.057], [5.978, 4.854, 8.498], [8.854, 3.75, 13.749], [0.517, 6.892, 7.864], [3.56, 1.697, 9.501], [7.45, 8.965, 13.172], [0.481, 6.482, 6.29], [0.49, 7.967, 5.504], [2.345, 2.781, 5.571], [3.814, 0.568, 5.711], [6.416, 9.364, 10.078], [9.362, 6.032, 10.709], [0.227, 2.661, 12.297], [2.765, 4.144, 6.427], [6.256, 7.944, 6.932], [7.272, 4.437, 10.527], [2.562, 9.258, 12.368], [8.501, 5.274, 8.168], [5.081, 3.142, 10.934], [6.557, 0.323, 5.594], [7.849, 10.387, 6.525], [6.258, 0.122, 11.048], [0.778, 0.247, 11.184], [1.267, 0.123, 5.399], [1.108, 2.508, 9.844], [5.297, 0.058, 7.882], [2.272, 2.344, 8.742], [1.971, 1.234, 7.612], [5.749, 4.013, 7.108], [7.004, 6.656, 6.313], [10.076, 2.692, 13.765], [9.875, 2.175, 24.165], [7.008, 0.615, 20.897], [9.334, 9.153, 18.916], [0.297, 5.714, 20.478], [4.398, 4.021, 20.512], [3.477, 3.924, 24.592], [2.034, 7.422, 23.07], [4.625, 5.672, 24.158], [2.814, 3.768, 19.164], [1.977, 9.208, 14.97], [4.365, 6.051, 18.387], [9.873, 5.674, 24.174], [5.875, 5.673, 22.573], [5.917, 0.422, 24.54], [0.277, 2.156, 20.501], [1.713, 3.842, 20.946], [8.725, 7.425, 24.601], [4.409, 7.305, 20.619], [8.728, 0.431, 24.6], [9.314, 2.132, 18.965], [8.726, 3.923, 24.596], [4.624, 9.17, 24.164], [0.263, 9.171, 20.516], [0.624, 9.167, 22.589], [4.955, 6.668, 15.58], [8.338, 3.937, 19.143], [0.452, 3.314, 15.002], [0.668, 3.926, 24.538], [6.989, 7.281, 20.843], [8.512, 4.224, 16.866], [1.604, 2.126, 19.002], [3.152, 9.171, 22.776], [9.69, 0.391, 20.75], [1.758, 0.4, 20.934], [2.859, 7.454, 19.11], [8.404, 2.175, 22.776], [0.668, 0.424, 24.538], [7.29, 7.424, 23.067], [9.686, 7.452, 20.74], [3.476, 7.422, 24.591], [9.875, 9.174, 24.176], [5.569, 5.645, 20.513], [8.403, 9.176, 22.789], [3.149, 5.673, 22.775], [8.208, 0.373, 19.268], [0.631, 2.173, 22.583], [4.483, 0.451, 20.726], [9.724, 3.951, 20.661], [0.623, 5.677, 22.587], [3.155, 2.171, 22.782], [5.918, 3.929, 24.539], [5.576, 2.208, 20.437], [3.477, 0.42, 24.595], [5.437, 9.13, 20.479], [1.486, 9.315, 18.894], [4.151, 2.142, 18.903], [9.299, 5.759, 18.972], [7.291, 0.425, 23.072], [1.727, 7.524, 20.864], [8.402, 5.675, 22.786], [5.916, 7.419, 24.534], [8.174, 7.518, 19.175], [7.288, 3.926, 23.067], [2.995, 0.476, 19.25], [4.623, 2.172, 24.171], [5.796, 3.944, 16.563], [5.877, 2.179, 22.588], [7.027, 3.836, 20.905], [0.667, 7.425, 24.548], [5.878, 9.168, 22.582], [2.039, 3.922, 23.066], [2.04, 0.421, 23.068], [5.024, 6.07, 12.943], [10.258, 10.157, 16.477], [7.759, 0.458, 17.178], [2.723, 3.886, 17.13], [1.525, 9.393, 16.818], [2.65, 5.154, 14.514], [2.172, 7.655, 17.139], [8.254, 9.343, 14.525], [7.152, 7.046, 17.336], [6.67, 5.186, 18.877], [7.103, 10.362, 12.404], [6.85, 9.216, 19.126], [3.149, 2.18, 14.585], [8.712, 4.991, 15.19], [6.413, 2.082, 16.706], [3.687, 0.073, 14.208], [1.575, 7.099, 13.882], [5.764, 5.808, 17.16], [5.161, 0.992, 16.072], [10.076, 6.164, 15.006], [1.792, 5.628, 19.112], [8.768, 0.321, 15.549], [2.307, 3.614, 15.374], [2.714, 0.245, 17.089], [6.776, 2.232, 18.701], [4.021, 9.177, 18.991]]}, "structure_after_r2SCAN": {"cell_angstrom": [10.5, 10.5, 30.0], "elements": "Si O O O O O O Si O Si O O Si O Si Si O O O O O O O Si O Si Si Si O Si O O Si O Si O O O Si Si O O O O O O Si Si O O O O O O Si Si O O O O O Si Si O O O O Si O Si O Si Hf O O Hf O O Hf Hf Hf O O Hf O O Hf O O O O O O Hf Hf O O Hf O O O O O O O O Hf O O Hf O O Hf Hf O O Hf O O O O O O Hf O Hf O O O Hf O O O Hf Hf Hf Hf O O O O O Hf Hf O O O O Ta O O O O O O O O Ta Ta Pm Pm Ta O O O Ta Ta O O O", "tags": "11101010101011101001100101010110001111101001011000011100110100110100000121111222111222112121221211121112111222122122121122212111121221212121222211111111111111111111111111", "positions_angstrom": [[5.757, 6.664, 14.025], [2.688, 1.964, 11.883], [8.271, 7.986, 12.121], [4.388, 4.452, 6.285], [0.285, 8.138, 11.89], [7.135, 4.186, 6.218], [7.583, 2.027, 15.204], [8.097, 5.47, 6.593], [4.716, 7.791, 10.9], [2.338, 1.19, 6.029], [6.599, 1.346, 10.011], [5.652, 2.505, 7.662], [5.861, 7.886, 9.779], [7.162, 6.94, 9.89], [9.448, 7.61, 11.079], [0.326, 8.301, 8.654], [9.569, 1.14, 13.93], [5.387, 7.601, 8.262], [7.51, 8.94, 7.196], [4.824, 0.631, 11.67], [2.561, 6.529, 11.972], [2.685, 3.723, 7.997], [7.8, 0.941, 7.786], [1.145, 1.801, 11.304], [9.202, 10.196, 5.64], [5.652, 4.428, 10.088], [0.176, 9.542, 5.972], [4.062, 6.435, 11.544], [9.549, 5.746, 5.892], [4.054, 1.922, 11.006], [9.512, 8.345, 9.626], [5.148, 8.707, 6.0], [6.307, 1.23, 8.434], [0.181, 9.492, 7.586], [1.422, 9.223, 11.241], [6.071, 8.222, 13.583], [1.552, 8.672, 9.69], [4.417, 5.417, 10.335], [8.093, 5.617, 9.731], [5.132, 10.328, 6.257], [7.113, 5.885, 14.472], [1.743, 5.409, 6.057], [5.978, 4.854, 8.498], [8.574, 3.751, 13.407], [0.517, 6.892, 7.864], [3.567, 1.697, 9.492], [7.449, 8.934, 13.117], [0.481, 6.482, 6.29], [0.49, 7.967, 5.504], [2.345, 2.781, 5.571], [3.814, 0.568, 5.711], [6.396, 9.383, 10.075], [9.377, 6.025, 10.683], [0.212, 2.701, 12.244], [2.765, 4.144, 6.427], [6.256, 7.944, 6.932], [7.223, 4.491, 10.544], [2.632, 9.324, 12.247], [8.501, 5.274, 8.168], [5.066, 3.157, 10.94], [6.557, 0.323, 5.594], [7.849, 10.387, 6.525], [6.267, 0.138, 11.052], [0.737, 0.242, 11.181], [1.267, 0.123, 5.399], [1.106, 2.502, 9.832], [5.297, 0.058, 7.882], [2.272, 2.344, 8.742], [1.971, 1.234, 7.612], [5.749, 4.013, 7.108], [7.004, 6.656, 6.313], [9.77, 2.682, 13.549], [9.495, 2.072, 23.938], [6.669, 0.536, 20.653], [9.024, 9.055, 18.662], [-0.02, 5.634, 20.253], [4.072, 3.947, 20.268], [3.097, 3.82, 24.364], [1.655, 7.319, 22.843], [4.246, 5.569, 23.931], [2.48, 3.648, 18.98], [1.695, 9.209, 14.736], [4.122, 6.062, 18.096], [9.494, 5.571, 23.946], [5.495, 5.57, 22.346], [5.537, 0.318, 24.312], [-0.077, 2.046, 20.266], [1.36, 3.741, 20.718], [8.346, 7.322, 24.373], [4.049, 7.184, 20.398], [8.349, 0.328, 24.372], [8.981, 2.041, 18.72], [8.347, 3.82, 24.368], [4.244, 9.066, 23.936], [-0.064, 9.075, 20.275], [0.245, 9.064, 22.361], [4.794, 6.635, 15.323], [8.041, 3.868, 18.913], [-0.064, 3.419, 14.904], [0.288, 3.822, 24.311], [6.631, 7.201, 20.627], [8.34, 4.268, 16.678], [1.278, 2.006, 18.781], [2.773, 9.068, 22.549], [9.336, 0.286, 20.506], [1.399, 0.285, 20.707], [2.55, 7.345, 18.858], [8.024, 2.072, 22.549], [0.289, 0.321, 24.311], [6.91, 7.321, 22.839], [9.343, 7.374, 20.539], [3.097, 7.319, 24.363], [9.496, 9.07, 23.948], [5.249, 5.563, 20.284], [8.024, 9.073, 22.562], [2.769, 5.569, 22.547], [7.873, 0.268, 19.029], [0.252, 2.07, 22.355], [4.151, 0.346, 20.521], [9.394, 3.856, 20.43], [0.243, 5.574, 22.359], [2.776, 2.068, 22.554], [5.538, 3.826, 24.311], [5.258, 2.116, 20.211], [3.098, 0.317, 24.367], [5.105, 9.012, 20.264], [1.183, 9.214, 18.639], [3.827, 2.035, 18.7], [9.017, 5.687, 18.774], [6.912, 0.322, 22.844], [1.379, 7.432, 20.613], [8.023, 5.572, 22.558], [5.537, 7.316, 24.307], [7.865, 7.433, 18.97], [6.908, 3.822, 22.839], [2.692, 0.369, 19.067], [4.244, 2.069, 23.943], [5.588, 3.898, 16.334], [5.498, 2.076, 22.361], [6.684, 3.737, 20.67], [0.288, 7.321, 24.321], [5.498, 9.065, 22.354], [1.659, 3.819, 22.838], [1.661, 0.318, 22.84], [5.061, 5.968, 12.764], [10.139, 10.374, 16.409], [7.413, 0.339, 16.927], [2.422, 3.831, 16.962], [1.322, 9.366, 16.601], [2.395, 5.033, 14.342], [1.926, 7.586, 16.839], [8.231, 9.281, 14.486], [6.919, 7.02, 17.126], [6.399, 5.146, 18.661], [7.153, 10.356, 12.37], [6.531, 9.122, 18.923], [2.453, 2.044, 14.517], [8.684, 4.911, 14.98], [6.172, 2.053, 16.446], [3.376, 0.129, 14.068], [1.502, 7.049, 13.86], [5.554, 5.774, 16.927], [4.977, 1.044, 15.56], [10.008, 6.16, 14.768], [1.499, 5.53, 18.888], [8.633, 0.343, 15.441], [1.853, 3.59, 15.256], [2.599, 0.119, 16.875], [6.447, 2.164, 18.447], [3.708, 9.07, 18.79]]}, "notes_on_the_results": {"known_limit": "Where our DFT code holds a lanthanide's 4f shell in the core, it uses pslibrary's PAW files with an added f projector. That projector was set by agreement with VASP, so a repeat in VASP isn't wholly independent. "}, "run_times": ["melt and quench of 2 cells with the learned potential PET-MAD, 64 runs (170 atoms): 2,063 to 6,745 s each on 4 vCPUs (AMD EPYC, Intel Xeon).", "r²SCAN relaxation in our DFT code, 128 runs (170 atoms): 132 to 729 s each on 16 vCPUs (AMD EPYC, Intel Xeon).", "HSE06 single point in our DFT code, 4 runs (170 atoms): 686 to 1,830 s each on 16 vCPUs (AMD EPYC, Intel Xeon)."]}